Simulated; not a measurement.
{"property": "binding energies and charge levels of a defect pair", "host": "crystalline InGaZnO₄, with Ga and Zn ordered in rows", "formula": "InGaZnO4", "space_group": "P2/m", "defect": "Al on a site of Ga next to Al on a site of Zn", "symbol": "Al_Ga–Al_Zn", "method": "The defects' values and the gaps are calculated by DFT, and not measured. The main ones are the hybrid HSE06's, with PBE0's and r²SCAN's beside them where those were obtained. The program is the DFT code, a plane-wave PAW code, at 420 eV, with one mean-value k-point in each supercell. In every functional the cell is held at r²SCAN's lattice, and the host's sites and the distances between them are r²SCAN's. At each charge r²SCAN relaxed many starts in the small cell (sites, bonds made or broken, spins and random moves), and the best of those in the main cell. HSE06 then relaxed the best few at the charges that might be stable, with further starts where a carrier might settle on one atom. PBE0, whose gap is wider, relaxed HSE06's lowest states again. Charged cells have Kumagai and Oba's correction (Phys. Rev. B 89, 195205), by our own code, with the static permittivity. Band edges are the perfect crystal's in the same functional, a hybrid's from a coarse mesh plus r²SCAN's change to a fine one, and they aren't shifted to the measured gap. As a check of the size, r²SCAN's lowest structures were relaxed again in the large cell. There is no spin–orbit coupling, dispersion term or vibrational energy. Each run's spin is collinear and fixed. Open shells with no net spin were tried only on dangling bonds in a covalent crystal, or where some moments had turned over by themselves. Holes on separate anions were mostly tried only with parallel spins, so their net spin is undecided.", "known_error": "Against 60 measured levels of pairs, most of them in Si and none a deep one in an oxide, this method's HSE06 missed by 0.09 eV on average and by at most 0.42, so close levels or spins may be in the wrong order, and 14 of the 60 came out metastable or at or beyond a band's edge. Against 18 measured binding energies HSE06 missed by 0.21 eV on average and by at most 0.74, nearly always binding too strongly. Other functionals' values weren't checked against measurements. Levels in wide-gap oxides and nitrides are probably less sure, since they move with the share of exact exchange. The large cell moved about 95% of r²SCAN's levels and bindings by 0.09 eV or less, though it tends to move a layered host's further. Searching 61 defects again, with three times the random moves, found a lower state in HSE06 for 5 of them, by 0.2 to 0.5 eV, and at 7 of 183 stable charges.", "definitions": "The two parts are nearest neighbours of their kinds of site, and an interstitial lies beside its partner or on an atom beside it. A binding energy is the separate parts' energy less the pair's, so it's positive where they attract. At a fixed charge the parts share it in the cheapest way that their counted states allow, which may leave a hole (h⁺) or an electron (e⁻) to the crystal. At a given Fermi level each has its own stable charge, and electrons come and go at that level. A neutral defect is the lowest of its neutral state and its charged ones with their carriers given to the crystal, at the band's edge or self-trapped. Each charge has the lowest sites, shape and spin that were found for it, so a level may join states on unlike sites. Levels are thermodynamic. Stable charges, structures and unlabelled values are HSE06's. A level at or just beyond an edge is of a localised state, and may lie inside the real gap, above all where HSE06's is too narrow. Another functional's values are for the same charges, from its own valence band, and may lie outside its own gap. They're left out where no such state was obtained in it, or its lowest isn't counted. A state isn't counted if a carrier has over 30% of its weight spread on the far half of the atoms, so shallow, hydrogen-like levels are missing, and such a donor or acceptor shows as charged across the gap. Nor is one in which the host breaks down at an extreme charge, by joining its anions with more holes than the parts bring or by further atoms leaving their sites, though most that have a milder charge's shape do count, as do most pairs with v_O at +2. Such states weren't searched in full. A state's energy is its cell's less the perfect cell's, with its electrons exchanged at the valence band's top and no reservoir for its atoms. Its nearest atoms are in Å from its middle. An atom's moment is the spin in its share of the cell, which can be a neighbour's dangling bond's. A small v is a vacancy.", "notes_with_values_in_HSE06_unless_they_name_another_method": [], "band_gap_eV": {"HSE06": 2.98, "PBE0": 3.68, "r2SCAN": 1.78}, "binding_energies": {"at_fixed_charge": [{"reaction": "Al_Ga(0) + Al_Zn(+1) → Al_Ga–Al_Zn(+1)", "binding_eV": {"HSE06": 0.0, "PBE0": 0.0, "r2SCAN": 0.0, "r2SCAN_in_the_large_cell": 0.01}}], "by_fermi_level_in_HSE06": [{"fermi_level": "the valence band's top", "reaction": "Al_Ga(0) + Al_Zn(+1) → Al_Ga–Al_Zn(+1)", "binding_eV": {"HSE06": 0.0}}, {"fermi_level": "mid-gap", "reaction": "Al_Ga(0) + Al_Zn(+1) → Al_Ga–Al_Zn(+1)", "binding_eV": {"HSE06": 0.0}}, {"fermi_level": "the conduction band's bottom", "reaction": "Al_Ga(0) + Al_Zn(+1) → Al_Ga–Al_Zn(+1)", "binding_eV": {"HSE06": 0.0}}], "between_neutral_defects_in_HSE06": {"binding_eV": {"HSE06": 0.0}, "with_their_carriers_in_the_crystal": ["Al_Ga–Al_Zn(+1)", "Al_Zn(+1)"]}}, "stable_charges_in_HSE06": [1], "charge_transition_levels": [], "parts_alone": {"Al_Ga": {"stable_charges_in_HSE06": [0], "charge_transition_levels": []}, "Al_Zn": {"stable_charges_in_HSE06": [1], "charge_transition_levels": []}}, "states": [{"method": "HSE06", "charge": 1, "stable_for_fermi_levels_eV": [0.0, 2.98], "net_spin_μB": 0, "structure": "One Al lies on a 5-fold site of Ga, with 5 O at 1.82 to 2.07 Å. One Al lies on a 5-fold site of Zn, with 5 O at 1.79 to 2.24 Å. Those two atoms are 3.24 Å apart.", "energy_eV": {"HSE06": 6017.685}, "of_which_Kumagai_Oba_correction_eV": 0.079, "nearest_atoms": ["Al -0.81 -1.40 -0.05", "Al 0.81 1.40 0.05", "O -0.74 2.26 -0.21", "O 0.71 -0.38 -0.17", "O -2.37 -0.48 -0.24", "O -0.76 -3.22 -0.23", "O 0.86 1.45 1.89", "O 2.38 2.32 -0.20", "O -0.84 -1.44 1.84", "O -0.75 -1.39 -2.12", "O 0.75 1.36 -2.19"], "next_state_found": {"method": "HSE06", "higher_by_eV": {"HSE06": 0.03}, "net_spin_μB": 0, "structure": "One Al lies on a 5-fold site of Ga, with 4 O at 1.78 to 1.83 Å. One Al lies on a 5-fold site of Zn, with 4 O at 1.78 to 1.83 Å. Those two atoms are 3.33 Å apart."}}], "search": {"charges_tried": [-1, 0, 1], "r2SCAN_relaxations_in_the_small_cell": 130, "r2SCAN_relaxations_in_the_main_cell": 5, "HSE06_relaxations": 2}, "host_crystal": {"lattice": "relaxed in r²SCAN", "primitive_cell_Å": ["6.6339 0.0247 0.0277", "-1.6478 2.8541 0.0000", "1.6985 0.9806 8.6079"], "atoms_Å": ["Ga 1.6543 2.8578 0.0470", "In 1.6927 2.8800 5.5759", "Ga 0.0327 1.9216 2.4968", "O 1.6350 2.8467 2.2002", "O 0.0520 1.9327 0.3436", "O 6.6606 1.9428 4.4664", "O 5.0066 0.9878 6.7130", "Zn 1.6929 0.9774 8.5639", "In 5.0097 2.8923 5.5897", "Zn 3.3403 1.9285 2.5878", "O 5.0529 2.9173 2.3209", "O 3.2680 1.8868 0.2505", "O 3.3670 1.9440 4.5695", "O 1.6662 0.9620 6.5822"], "static_permittivity_in_r2SCAN_xx_yy_zz": [9.2, 9.1, 17.2], "supercells": {"small": {"atoms": 84, "nearest_image_Å": 9.9}, "main": {"atoms": 168, "nearest_image_Å": 13.2, "matrix": [[-2, -3, 1], [0, 3, -1], [-1, -3, -1]], "k_point": [0.147, 0.187, -0.292]}, "large": {"atoms": 336, "nearest_image_Å": 17.3}}}, "run_times": ["search of many r²SCAN relaxations, four at a time, in the small cell, 6 runs (84 atoms): 748 to 1,885 s each on 16 vCPUs (AMD EPYC).", "r²SCAN relaxation, in the main cell, 6 runs: 77 to 159 s each on 8 vCPUs (AMD EPYC).", "HSE06 band edges, in the primitive cell (14 atoms): 20 s on 32 vCPUs (AMD EPYC).", "r²SCAN band edges, in the primitive cell, 2 runs (14 atoms): 8 to 75 s each on 32 vCPUs (AMD EPYC).", "HSE06 relaxation, in the main cell, 3 runs: 7 s each on one H100.", "r²SCAN relaxation, in the large cell: 64 s on 32 vCPUs (AMD EPYC).", "r²SCAN relaxation, in the large cell: 7 s on one H100.", "PBE0 relaxation, in the main cell, 2 runs: 7 s each on one H100.", "PBE0 band edges, in the primitive cell (14 atoms): 19 s on 32 vCPUs (AMD EPYC)."]}